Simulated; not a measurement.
{"layers_of": "NH3", "formula": "H3N", "series": "Only the coverage changes.", "face": "ε-TaN(10-11)", "about": "Part of a network of reactions for the thermal atomic layer deposition of TaN on itself. The slab was cut from the crystal at rev-vdW-DF2's lattice (a = 5.210, c = 2.913 Å), and is 9.2 Å thick, with its lowest 58% of atoms held and N outermost. In rev-vdW-DF2 it had the lowest surface energy of 12 endings with the film's own formula, of 4 low-index faces that aren't polar, each in its smallest cell. In rev-vdW-DF2's tests of this slab with Cl, CO and an adatom, a finer k-mesh than the energies' moved an energy of adsorption by up to 0.02 eV (0.7%), a wider cell (where the site was the same) by 0.006 eV (0.3%), and more held layers by 0.03 eV (1.1%), where the percentages are of those energies' mean size. Vibrations are taken on a rigid slab, so by the reduced mass the stretch of a bond to one of its N, other than H's, can be a quarter or more too low. The film is taken to be this form of the crystal, though it may grow in another, or be amorphous.", "method": "Plane-wave PAW DFT in our DFT code. rev-vdW-DF2 made the structures and vibrations, from starts that learned potentials proposed, and r²SCAN+rVV10, optB88-vdW and RPBE are single points on those structures. optB88-vdW is close kin to rev-vdW-DF2, so their agreement shows little. RPBE has no dispersion, so it binds large fragments too weakly, to the slab and to each other. A star marks what is adsorbed. Energies are electronic, with no zero-point energy unless they say so. PET-MAD ran with D3 dispersion. The slab is Ta48N48, with its lowest 56 atoms held, in a cell of 1.12 nm² by 25 Å, with a dipole correction. Its k-mesh is 2×2 shifted for structures and 3×3 shifted for energies, which are extrapolated from a Gaussian smearing of 0.2 eV. Each energy had a search for lower electronic states. rev-vdW-DF2's also tested for a magnet, and the other methods have spin only where it found one. Each layer is the lowest that was found with every copy whole and touching the slab, and with no atom of the slab over about 1.8 Å from its site. It has to repeat with the cell, so an order that doesn't fit is missed. Copies may not come within bonding distance, of about 1.25 single bonds, except by metal, Si or B atoms, or as bare P. Nothing here tests a layer against breaking up, or against a compound of the film.", "known_errors": ["Against 9 binding energies of H, O and small molecules on Ru, Rh and Ir, derived from measurements, the mean absolute error was 0.33 eV (29% of the mean size) in rev-vdW-DF2, 0.49 (43%) in r²SCAN+rVV10, 0.33 (29%) in optB88-vdW and 0.29 (25%) in RPBE. In rev-vdW-DF2, all of them were too strong. RPBE's error is mostly that of NH₃ and two alkanes, which it binds too weakly or not at all. In rev-vdW-DF2, 7 differences between them of over 0.2 eV (0.61 on average) were 25% off, and 100% had the right sign. So rev-vdW-DF2 missed our pass mark (0.2 eV and 25%, with differences under 50% off and 85% right in sign). Trends between faces are barely tested. No measured case had a halogen, a precursor or a large ligand, or was on Mo or a compound.", "Against the 7 densest layers seen in vacuum on Ru and Rh, the mean absolute error was 0.10 of a layer (17% of the mean size) in rev-vdW-DF2, 0.14 (23%) in r²SCAN+rVV10, 0.10 (17%) in optB88-vdW and 0.08 (14%) in RPBE. Ours end where one more molecule binds by under 30 kT, partly at assumed temperatures, and Cl's and Br's were 56% and 31% too dense in rev-vdW-DF2, though slow sticking may limit the measured ones. Against 2 measured falls of binding with coverage on Ru, the mean absolute error was 0.18 eV (41% of the mean size) in rev-vdW-DF2, 0.15 (34%) in r²SCAN+rVV10, 0.18 (40%) in optB88-vdW and 0.07 (16%) in RPBE. So rev-vdW-DF2 met our pass mark (20% in the layers, and 0.2 eV and 50% in the falls). No measured case was of a large ligand, or on Mo or a compound.", "For 42 random fragments and faces, a search twice as long from another seed differed by 0.010 eV a copy on average over 216 counts (4% of their mean change with coverage), and 0.24 at worst, where no atom of the slab had moved by over 0.8 Å. Where one had, it was 0.037 eV a copy on average over 69 counts (11% of their mean change with coverage), and 0.23 at worst.", "In 54 random cases with no spin in the narrower cells, VASP's r²SCAN+rVV10 gave the changes in a copy's mean energy with coverage within 0.011 eV of this program's on average (2.4% of their mean size), and 0.05 eV at worst."], "search": "At each count the learned potential PET-MAD began 64 to 96 relaxations, of ordered and random arrangements and of changes to the lowest. Another learned potential also ranked the lowest, with short anneals. DFT relaxed up to 4 of each count, and a lower one may exist.", "reaction": "NH3(g) → NH3*", "how_to_read": "A further copy's energy is the mean for those added since the row before. Structures have z from the clean slab's highest atom, and leave out H. Distances between copies leave out H. Only the last listed copy vibrates, with everything else still, and it needn't be a typical one.", "clean_face_in_rev-vdW-DF2": {"sides_Å": [[10.74, 0.0], [0.0, 10.42]], "repeats_of_its_smallest_cell": 4, "work_function_eV": 4.28, "highest_atoms_Å": "N 3.90 6.23 -2.36; N 9.27 8.84 -2.36; N 3.90 1.02 -2.36; N 9.27 3.63 -2.36; N 3.04 3.61 -1.82; N 8.41 6.21 -1.82; N 3.04 8.82 -1.82; N 8.41 1.00 -1.82; Ta 4.98 2.63 -1.22; Ta 10.35 5.23 -1.22; Ta 4.98 7.84 -1.22; Ta 10.35 0.02 -1.22; Ta 1.49 2.60 -0.89; Ta 6.86 5.21 -0.89; Ta 1.49 7.81 -0.89; Ta 6.86 0.00 -0.89; N 1.63 5.80 -0.83; N 7.01 8.41 -0.83; N 1.64 0.59 -0.83; N 7.01 3.20 -0.83; Ta 3.73 5.24 -0.56; Ta 9.10 7.85 -0.56; Ta 3.73 0.03 -0.56; Ta 9.10 2.64 -0.56; N 10.74 3.59 0.00; N 5.37 6.20 0.00; N 10.74 8.80 0.00; N 5.37 0.99 0.00"}, "layers": [{"copies": 1, "per_nm²": 0.9, "each_further_copy_eV": {"rev-vdW-DF2": -1.69, "r²SCAN+rVV10": -1.84, "optB88-vdW": -1.72, "RPBE": -1.22, "range": "0.62 eV, 38% of their mean size (0.15 eV without RPBE)", "signs": "agree"}, "in_rev-vdW-DF2": {"copies_by_their_bonds": {"N to 1 Ta": 1}, "bonds_to_the_slab_Å": {"N–Ta": "2.28"}, "mean_bader_charge_e": 0.08, "work_function_eV": 3.48, "largest_move_of_a_slab_atom_Å": 0.07, "the_last_copy's_wavenumbers_cm-1": "91 113 157 359 576 627 1191 1579 1588 3306 3406 3449", "structure_Å": "N -2.39 12.89 1.66"}}, {"copies": 4, "per_nm²": 3.6, "each_further_copy_eV": {"rev-vdW-DF2": -1.47, "r²SCAN+rVV10": -1.6, "optB88-vdW": -1.49, "RPBE": -0.97, "range": "0.63 eV, 46% of their mean size (0.13 eV without RPBE)", "signs": "agree"}, "mean_of_all_copies_eV": {"rev-vdW-DF2": -1.52, "r²SCAN+rVV10": -1.66, "optB88-vdW": -1.55, "RPBE": -1.04}, "in_rev-vdW-DF2": {"copies_by_their_bonds": {"N to 1 Ta": 4}, "bonds_to_the_slab_Å": {"N–Ta": "2.29"}, "to_the_nearest_other_copy_Å": "5.21", "mean_bader_charge_e": 0.01, "work_function_eV": 1.97, "largest_move_of_a_slab_atom_Å": 0.07, "the_last_copy's_wavenumbers_cm-1": "87 113 157 350 559 619 1132 1559 1575 3281 3378 3455", "structure_Å": "N 8.28 2.52 1.64; N 8.28 7.72 1.63; N 2.90 5.11 1.63; N 2.91 10.33 1.63"}}, {"copies": 5, "per_nm²": 4.5, "each_further_copy_eV": {"rev-vdW-DF2": -0.25, "r²SCAN+rVV10": -0.26, "optB88-vdW": -0.27, "RPBE": 0.31, "range": "0.58 eV, 213% of their mean size (0.02 eV without RPBE)", "signs": "differ, but only by RPBE's"}, "mean_of_all_copies_eV": {"rev-vdW-DF2": -1.27, "r²SCAN+rVV10": -1.38, "optB88-vdW": -1.29, "RPBE": -0.77}, "in_rev-vdW-DF2": {"copies_by_their_bonds": {"N to 1 Ta": 5}, "bonds_to_the_slab_Å": {"N–Ta": "2.29 to 2.39"}, "to_the_nearest_other_copy_Å": "3.16 to 5.18", "mean_bader_charge_e": -0.02, "work_function_eV": 1.96, "largest_move_of_a_slab_atom_Å": 0.09, "the_last_copy's_wavenumbers_cm-1": "108 185 233 286 503 523 1019 1543 1584 3246 3380 3437", "structure_Å": "N 3.00 10.50 1.67; N 3.27 4.69 1.70; N 8.28 2.51 1.63; N 8.14 7.68 1.60; N 1.53 7.32 1.54"}}, {"copies": 6, "per_nm²": 5.4, "each_further_copy_eV": {"rev-vdW-DF2": -0.22, "r²SCAN+rVV10": -0.22, "optB88-vdW": -0.21, "RPBE": 0.49, "range": "0.71 eV, 249% of their mean size (0.01 eV without RPBE)", "signs": "differ, but only by RPBE's"}, "mean_of_all_copies_eV": {"rev-vdW-DF2": -1.09, "r²SCAN+rVV10": -1.19, "optB88-vdW": -1.11, "RPBE": -0.56}, "in_rev-vdW-DF2": {"copies_by_their_bonds": {"N to 1 Ta": 5, "N to 2 Ta": 1}, "bonds_to_the_slab_Å": {"N–Ta": "2.29 to 2.67"}, "to_the_nearest_other_copy_Å": "2.86 to 4.16", "mean_bader_charge_e": -0.05, "work_function_eV": 2.01, "largest_move_of_a_slab_atom_Å": 0.11, "the_last_copy_is_bonded": "N to 2 Ta", "the_last_copy's_wavenumbers_cm-1": "157 186 247 351 556 676 1205 1523 1562 2892 3190 3340", "structure_Å": "N 8.10 7.69 1.60; N 8.22 3.22 1.63; N 3.19 10.49 1.73; N 1.55 7.30 1.53; N 3.28 4.67 1.70; N 9.93 11.40 1.14"}}, {"copies": 8, "per_nm²": 7.1, "each_further_copy_eV": {"rev-vdW-DF2": -0.06, "r²SCAN+rVV10": -0.1, "optB88-vdW": -0.11, "RPBE": 0.51, "range": "0.62 eV, 318% of their mean size (0.05 eV without RPBE)", "signs": "differ, but only by RPBE's"}, "mean_of_all_copies_eV": {"rev-vdW-DF2": -0.84, "r²SCAN+rVV10": -0.92, "optB88-vdW": -0.86, "RPBE": -0.29}, "in_rev-vdW-DF2": {"copies_by_their_bonds": {"N to 1 Ta": 8}, "bonds_to_the_slab_Å": {"N–Ta": "2.33 to 2.44"}, "to_the_nearest_other_copy_Å": "3.07 to 3.08", "mean_bader_charge_e": -0.08, "work_function_eV": 2.2, "largest_move_of_a_slab_atom_Å": 0.08, "the_last_copy's_wavenumbers_cm-1": "138 184 243 306 486 503 1031 1538 1588 3200 3339 3400", "structure_Å": "N 8.59 7.38 1.71; N 8.60 2.17 1.71; N 3.23 9.98 1.71; N 3.22 4.77 1.71; N 6.82 4.68 1.57; N 6.83 -0.53 1.56; N 1.45 7.28 1.56; N 1.45 2.07 1.56"}}], "denser_layers": "With 9 copies PET-MAD's relaxations left no such layer: a copy rose out of contact with the slab (28 starts); a copy broke up (4 starts). DFT didn't try that count. So the last row is where the search ended, and a real layer may saturate before or after it.", "whether_the_methods_agree_on_further_copies": {"margin_eV": 0.05, "on_each_member's_sign": {"agree": 2, "disagree": 3}, "on_each_pair's_order": {"agree": 8, "disagree": 0, "too_close_to_tell": 2}}, "doubts": ["Some of these results are doubtful; see the notes after them."], "notes_on_the_results": {"doubts": ["The layer of 8 had the program's warning on its electronic state: density in vacuum."]}, "run_times": ["a search for a fragment's layers with the learned potential PET-MAD (144 atoms): 2,836 s on 16 vCPUs (AMD EPYC).", "anneals by molecular dynamics, and relaxations with a learned potential, and not DFT, 5 runs (100 to 128 atoms): 105 to 134 s each on one shared H100.", "relaxations with a learned potential, and not DFT, 5 runs (100 to 128 atoms): 1 to 2 s each on one shared H100.", "rev-vdW-DF2 relaxation of a slab in our DFT code, 14 runs (96 to 128 atoms): 72 to 789 s each on 16 vCPUs (AMD EPYC, Intel Xeon).", "rev-vdW-DF2 single point on a slab in our DFT code, with a search for lower electronic states, 7 runs (96 to 128 atoms): 51 to 2,090 s each on 16 vCPUs (AMD EPYC, Intel Xeon).", "r²SCAN+rVV10 single point on a slab in our DFT code, with a search for lower electronic states, 6 runs (96 to 128 atoms): 231 to 514 s each on 16 vCPUs (AMD EPYC, Intel Xeon).", "optB88-vdW single point on a slab in our DFT code, with a search for lower electronic states, 6 runs (96 to 128 atoms): 78 to 186 s each on 16 vCPUs (AMD EPYC, Intel Xeon).", "RPBE single point on a slab in our DFT code, with a search for lower electronic states, 6 runs (96 to 128 atoms): 88 to 340 s each on 16 vCPUs (AMD EPYC, Intel Xeon).", "rev-vdW-DF2 force constants of an adsorbate by finite differences in our DFT code, 5 runs (100 to 128 atoms): 676 to 1,740 s each on 16 vCPUs (AMD EPYC, Intel Xeon)."]}